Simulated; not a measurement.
{"formula": "C10H18CdO9", "space_group": "C2/c", "property": "band gap under pressure", "method": {"name": "r²SCAN+rVV10, from cells of slightly less and more volume with the shape and atoms relaxed, at 0 K", "program": "dft", "known_error": "In our tests of r²SCAN on nine mostly stiff crystals without moments, the gap's dE/d ln V was on average 1.0 eV from the measured one and its dE/dP 7 meV per GPa, though a soft crystal's error per GPa can be many times that."}, "notes": ["Its molecules, chains or layers are only weakly bound to one another, so the modulus, and any slope per GPa, is rough.", "The remaining notes are on the crystal's structure and ground state.", "The gap in r²SCAN+rVV10 is typically 20 to 30% too narrow, by our tests."], "caution": "Some of these results are doubtful; see the notes after them.", "structure": {"cell": {"a": 7.432, "b": 8.091, "c": 22.542, "beta": 97.66}, "sites": [["Cd", "4e", 0, 0.2146, 0.25], ["H", "8f", 0.08, 0.4316, 0.7301], ["H", "8f", 0.0838, 0.2858, 0.0318], ["H", "8f", 0.1484, 0.2389, 0.5545], ["H", "8f", 0.1322, 0.3489, 0.9045], ["H", "8f", 0.1531, 0.4417, 0.3834], ["H", "8f", 0.1658, 0.1893, 0.6867], ["H", "8f", 0.1603, 0.0022, 0.417], ["H", "8f", 0.2124, 0.4113, 0.122], ["H", "8f", 0.2238, 0.3576, 0.6545], ["C", "8f", 0.0479, 0.1601, 0.0181], ["C", "8f", 0.0837, 0.1333, 0.5309], ["C", "8f", 0.1337, 0.0267, 0.0496], ["C", "8f", 0.1728, 0.1089, 0.1557], ["C", "8f", 0.2285, 0.4449, 0.8958], ["O", "4e", 0, 0.4968, 0.25], ["O", "8f", 0.0962, 0.002, 0.1846], ["O", "8f", 0.1613, 0.2611, 0.1672], ["O", "8f", 0.2227, 0.4891, 0.597], ["O", "8f", 0.2189, 0.3021, 0.6935]], "relaxed_in": "r²SCAN+rVV10", "starting_structure": "a measured one from the Crystallography Open Database"}, "values": {"gap_slope_with_pressure_meV_per_GPa": -30.6, "gap_slope_with_log_volume_eV": 0.45, "least_direct_gap_slope_with_log_volume_eV": 0.46, "hydrostatic_bulk_modulus_GPa": 14.9}, "ground_state": {"method": "r²SCAN+rVV10", "program": "dft", "energy_above_hull_meV_per_atom": 82, "band_gap_eV": 4.27, "magnetic_order": "none"}, "notes_on_the_results": {"notes": ["With 2% less and more volume (steps of 0.02 in ln V), and the shape and atoms relaxed, the pressure changes by +0.32 and −0.27 GPa, which is a bulk modulus of 14.9 GPa. Each 1% of volume changes a by 0.61%, b by 0.16% and c by 0.18%, and the angles too.", "The r²SCAN+rVV10 gap changes by −8 meV when squeezed and by +10 meV when stretched, so dE/d ln V is 0.45 eV and dE/dP is −30.6 meV per GPa.", "The least direct gap changes by −8 meV when squeezed and by +10 meV when stretched, so its dE/d ln V is 0.46 eV and its dE/dP is −30.9 meV per GPa.", "A slope of under 1 eV in the volume is within the method's error, so even its sign is unsure.", "The remaining notes are on the crystal's structure and ground state.", "Its volume ends 6% smaller than in the measured structure from which it began. The calculation leaves out thermal and zero-point expansion."]}, "run_times": {"this_property": ["r²SCAN+rVV10 relaxation in a fixed cell, 7 runs (76 atoms, 75 k-points): from 48 s (4 steps) to 86 s (8 steps) on 16 vCPUs, summing to 8.2 min.", "r²SCAN+rVV10 single point with band energies, 3 runs (76 atoms, 15 k-points, bands at 24 k-points): 12 to 31 s each on 16 vCPUs, summing to 56 s.", "Together these used 2.4 vCPU-hours."]}}